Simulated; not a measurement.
{"formula": "YMgAu4", "space_group": "C2/m", "property": "relaxed structure and formation energy", "method": {"name": "r²SCAN", "program": "dft", "known_error": "On alloys and other crystals with few anions or none in our tests, it missed measured formation enthalpies by 0.05 eV per atom and volumes by 1.5% on average. Its competing phases and elements may have used any of our builds. Put on one zero, their energies agreed within 0.13 meV per atom in nine of ten, but about one magnetic run in fifty ended in another state."}, "notes": ["A learned potential took the relaxation's first steps, and DFT finished it. No distortion of lower symmetry was looked for, except any that an order of spins or orbitals brings, so the crystal may be unstable against one.", "The values with spin–orbit coupling rest on a further run, with no atom moved. All the others leave it out.", "The hull is built from a list of measured and predicted phases of these elements, in the same method. Most of those were relaxed by a learned potential and then loosely by DFT, which in a few left the potential's cell as it was.", "In our tests the cohesive energies of 22 transition metals missed by 0.4 eV per atom on average, and a compound carries its elements' errors in proportion.", "The states at the Fermi level are averaged over about 0.1 eV.", "A label such as Au1 counts that element's sites, in the structure's order.", "The formation energy is relative to hcp Y (ferromagnetic in r²SCAN, unlike the real metal; the moments lower that metal by about 40 meV per Y atom), hcp Mg and fcc Au.", "Our list of phases has no other structure of this formula, so none was compared."], "values": {"formation_energy_eV_per_atom": -0.68, "energy_above_hull_meV_per_atom": 29, "cohesive_energy_eV_per_atom": 3.93, "band_gap_eV": 0.0, "states_at_fermi_level_per_eV_per_atom": 0.37, "unenhanced_sommerfeld_coefficient_mJ_per_K2_per_mol_of_atoms": 0.86, "density_g_per_cm3": 12.86, "volume_Å3_per_atom": 19.39, "magnetic_order": "none", "formation_energy_with_spin_orbit_eV_per_atom": -0.683, "band_gap_with_spin_orbit_eV": 0.0, "states_at_fermi_level_with_spin_orbit_per_eV_per_atom": 0.38, "dimensions_of_bonding": 3, "is_polar": false, "nearest_neighbours_Å": {"Mg–Au": 2.87, "Y–Au": 3.0}, "neighbours": {"Y": "10 Au (6 at 3.00 and 4 at 3.01 Å), 2 Mg at 3.55 Å and 2 Y at 3.70 Å", "Mg": "10 Au (4 at 2.87, 4 at 2.88 and 2 at 2.99 Å)", "Au1": "2 Mg at 2.88 Å, 6 Au at 2.88 to 3.32 Å and 3 Y at 3.00 Å", "Au2": "3 Mg (2 at 2.87 and 1 at 2.99 Å), 6 Au (5 at 2.88 to 2.94 and 1 at 3.32 Å) and 2 Y at 3.01 Å"}, "shortest_distances_of_other_pairs_Å": {"Mg–Mg": 3.7}, "lowest_mixture_of_other_formulas": [{"formula": "YAu3", "space_group": "Pmmn", "share_of_atoms": 0.667, "formation_energy_eV_per_atom": -0.759, "structure_is_from": "the Materials Project"}, {"formula": "MgAu", "space_group": "Pm-3m", "share_of_atoms": 0.333, "formation_energy_eV_per_atom": -0.61, "structure_is_from": "the Materials Project"}], "energy_above_that_mixture_meV_per_atom": 29}, "structure": {"cell": {"a": 9.475, "b": 3.7, "c": 7.093, "beta": 110.63}, "sites": [["Y", "2a", 0, 0, 0], ["Mg", "2c", 0, 0, 0.5], ["Au", "4i", 0.3377, 0, 0.1887], ["Au", "4i", 0.3372, 0, 0.6566]], "relaxed_in": "r²SCAN", "before_relaxation": {"source": "a calculated one from the Alexandria database", "space_group": "C2/m", "cell": {"a": 9.619, "b": 3.694, "c": 7.183, "beta": 110.86}, "sites": [["Y", "2a", 0, 0, 0], ["Mg", "2c", 0, 0, 0.5], ["Au", "4i", 0.3367, 0, 0.1864], ["Au", "4i", 0.3384, 0, 0.6568]]}}, "notes_on_the_results": {"notes": ["No lower state came from starting with parallel spins."]}, "run_times": {"relaxation_and_ground_state": ["The learned potential PET-MAD, first guess at the structure, which DFT may not use (6 atoms): 13 s on 4 vCPUs (AMD EPYC).", "r²SCAN single point, 5 runs (6 atoms): from 10 s (288 k-points, light settings) to 25 s (810 k-points) on 4 vCPUs (AMD EPYC), summing to 78 s.", "r²SCAN relaxation, 2 runs (6 atoms): 13 s (400 k-points, 5 steps) and 14 s (810 k-points, 4 steps) on 16 vCPUs (AMD EPYC).", "r²SCAN single point with band energies (6 atoms, 480 k-points, bands at 482 k-points): 13 s on 16 vCPUs (AMD EPYC).", "r²SCAN single point with density of states (6 atoms, 180 k-points, 1,440-point k-mesh for the density of states): 9 s on 16 vCPUs (AMD EPYC).", "r²SCAN+SOC single point with density of states (6 atoms, 180 k-points, 1,440-point k-mesh for the density of states): 24 s on 16 vCPUs (AMD EPYC).", "Together these used 26 vCPU-minutes."]}}